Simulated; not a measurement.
{"formula": "Li8CeO6", "space_group": "R-3", "property": "relaxed structure and formation energy", "method": {"name": "r²SCAN", "program": "dft", "known_error": "On oxides and halides in our tests, it missed measured formation enthalpies by 0.07 eV per atom and volumes by 1% on average."}, "notes": ["A learned potential took the relaxation's first steps, and DFT finished it. No distortion of lower symmetry was looked for, except any that an order of spins or orbitals brings, so the crystal may be unstable against one.", "The hull is built from a list of measured and predicted phases of these elements, in the same method. Most of those were relaxed by a learned potential and then loosely by DFT, which in a few left the potential's cell as it was.", "A label such as Li1 counts that element's sites, in the structure's order.", "The formation energy is relative to bcc Li, fcc Ce and O₂ molecules.", "Our list of phases has no other structure of this formula, so none was compared.", "The gap in r²SCAN is typically 20 to 30% too narrow, by our tests."], "values": {"formation_energy_eV_per_atom": -2.313, "energy_above_hull_meV_per_atom": 16, "cohesive_energy_eV_per_atom": 4.56, "band_gap_eV": 2.84, "gap_is_direct": true, "least_direct_gap_eV": 2.84, "density_g_per_cm3": 3.35, "volume_Å3_per_atom": 9.65, "magnetic_order": "none", "dimensions_of_bonding": 3, "is_polar": false, "nearest_neighbours_Å": {"Li–O": 1.88, "Ce–O": 2.26}, "neighbours": {"Li1": "6 O (3 at 2.09 and 3 at 2.65 Å) and 3 Li at 2.47 Å [LiO₆ octahedron, uneven bonds, angles 80 to 99°]", "Li2": "4 O at 1.88 to 2.03 Å [LiO₄ tetrahedron, angles 100 to 123°]", "Ce": "6 O at 2.26 Å [CeO₆ octahedron, angles 86 to 94°]", "O": "6 Li (5 at 1.88 to 2.09 and 1 at 2.65 Å) and 1 Ce at 2.26 Å"}, "shortest_distances_of_other_pairs_Å": {"Li–Li": 2.33, "Li–Ce": 2.85}, "lowest_mixture_of_other_formulas": [{"formula": "Li2O", "space_group": "Fm-3m", "share_of_atoms": 0.8, "formation_energy_eV_per_atom": -1.982, "structure_is_from": "the Materials Project"}, {"formula": "CeO2", "space_group": "Fm-3m", "share_of_atoms": 0.2, "formation_energy_eV_per_atom": -3.718, "structure_is_from": "the Materials Project"}], "energy_above_that_mixture_meV_per_atom": 16}, "structure": {"cell": {"a": 5.584, "c": 16.079}, "sites": [["Li", "6c", 0, 0, 0.3573], ["Li", "18f", 0.0195, 0.3109, 0.2093], ["Ce", "3a", 0, 0, 0], ["O", "18f", 0.0059, 0.3562, 0.7526]], "relaxed_in": "r²SCAN", "before_relaxation": {"source": "a calculated one from the Materials Project", "space_group": "R-3", "cell": {"a": 5.567, "c": 16.035}, "sites": [["Li", "6c", 0, 0, 0.3549], ["Li", "18f", 0.0182, 0.3128, 0.2092], ["Ce", "3a", 0, 0, 0], ["O", "18f", 0.0056, 0.3542, 0.7525]]}}, "notes_on_the_results": {"notes": ["Through its 6 O, Li1 shares edges with 9 Li and 3 Ce, and corners with 12 Li (Li–O–Li 120 to 164°). Through its 4 O, Li2 shares edges with 5 Li and 1 Ce, and corners with 10 Li (Li–O–Li 97 to 164°) and 2 Ce. Through its 6 O, Ce shares edges with 12 Li, and corners with 12 Li.", "The relaxed crystal is itself among the listed phases, one from the Materials Project, and the Materials Project or the COD lists a sample in its space group.", "No moments survive from a start with parallel spins.", "The band gap is direct, at the zone-boundary point k = (0.5, 0, 0.5). The conduction bands are as low at a point near k = (0.65, −0.29, 0.37), to within 0.01 eV. Here k is in the reciprocal axes of the conventional cell."]}, "run_times": {"relaxation_and_ground_state": ["r²SCAN single point, 2 runs (15 atoms): 9 s (320 k-points) and 14 s (4×4×4 k-mesh, spin-polarised) on 4 vCPUs (AMD EPYC).", "r²SCAN relaxation (15 atoms, 4×4×4 k-mesh, 7 steps): 20 s on 4 vCPUs (AMD EPYC).", "r²SCAN single point with band energies, 2 runs (15 atoms, 4×4×4 k-mesh): 8 s (bands at 48 k-points) and 11 s (bands at 90 k-points) on 4 vCPUs (AMD EPYC).", "Together these used 4.1 vCPU-minutes."]}}